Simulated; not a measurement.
{"formula": "TiFeZn", "space_group": "I4mm", "property": "plasma frequency and Fermi velocity", "method": {"name": "r²SCAN", "program": "The DFT code and BoltzTraP2 26.3.1", "known_error": "In our tests on 28 metals, its plasma frequencies missed the measured ones by 13% in the median and were mostly too high, most of all in the magnets Fe and FeSn, at 1.7 and 2.6 times the measured."}, "notes": ["BoltzTraP2 interpolated the bands from 444 irreducible k-points. The sums over the Fermi surface are at 300 K, without spin–orbit coupling. The plasma frequency is Drude's, unscreened. All electrons are taken to have one mean free path λ, which isn't calculated. Correlations that make electrons heavier are left out.", "These are the figures of the magnetic order that is given, and can change much with that order.", "The remaining notes are on the crystal's structure and ground state.", "r²SCAN puts the magnetic metals Cr, Fe and Co too low in energy beside many of their compounds, so one that has been made can seem unstable, most of all where that element is among its competing phases.", "r²SCAN can give a metal moments that are too large, or that the real one lacks, and can choose the wrong order."], "values": {"plasma_frequency_eV": 3.86, "rms_fermi_velocity_1e5_m_per_s": 3.45, "resistivity_times_mean_free_path_1e-16_ohm_m2": 12.9, "lowest_plasma_frequency_eV": 2.22, "highest_plasma_frequency_eV": 4.46, "resistivity_times_mean_free_path_along_best_axis_1e-16_ohm_m2": 9.67, "resistivity_times_mean_free_path_along_worst_axis_1e-16_ohm_m2": 38.3, "spin_polarisation_of_current_percent": 12}, "structure": {"cell": {"a": 3.133, "c": 8.512}, "sites": [["Ti", "2a", 0, 0, 0], ["Fe", "2a", 0, 0, 0.3505], ["Zn", "2a", 0, 0, 0.6851]], "relaxed_in": "r²SCAN", "starting_structure": "a calculated one from the Alexandria database"}, "ground_state": {"method": "r²SCAN", "program": "dft", "energy_above_hull_meV_per_atom": 125, "magnetic_order": "ferrimagnetic"}, "notes_on_the_results": {"notes": ["The plasma frequency is 4.46 eV in the ab plane and 2.22 along c, with a root mean square of 3.86.", "The resistivity times λ is 9.67 × 10⁻¹⁶ Ω m² in the ab plane and 38.3 along c, with a harmonic mean of 12.9.", "The mean plasma frequency is 2.89 eV for the majority spin and 2.55 eV for the minority spin, which add in squares. In these sums the two spins have 0.15 and 0.52 states per eV and atom, with root-mean-square velocities of 5.51 and 2.58 × 10⁵ m/s. With one relaxation time, the current's spin polarisation is 12%, in favour of the majority spin."]}, "run_times": {"this_property": ["r²SCAN single point with band energies, 2 runs (3 atoms, 5,400 k-points, spin-polarised): 43 s (bands at 161 k-points) and 51 s (bands at 320 k-points) on 4 vCPUs (Intel Xeon).", "r²SCAN single point with band energies (3 atoms, 5,400 k-points, bands at 444 k-points, spin-polarised): 12 s on 16 vCPUs (AMD EPYC).", "BoltzTraP2, band interpolation and Boltzmann transport, 2 runs (3 atoms, 6 bands): 11 s (161 irreducible k-points) and 16 s (444 irreducible k-points) on 4 vCPUs (AMD EPYC).", "Together these used 11 vCPU-minutes."]}}